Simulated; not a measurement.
{"formula": "Ga3Sn(BO3)4", "space_group": "R32", "property": "effective masses", "method": {"name": "r²SCAN without spin–orbit coupling or phonons, as the bare bands' conductivity masses, averaged over each edge's carriers at 300 K", "program": "The DFT code and BoltzTraP2 26.3.1"}, "notes": ["A carrier's mass is the harmonic mean over directions.", "The distance to the next band is the least at one k-point, among the states within 0.1 eV of the edge.", "The moments are held in their order, which a real crystal may have lost at 300 K. Another order, even of nearly the same energy, can halve or double a heavy mass.", "The remaining notes are on the crystal's structure and ground state.", "A non-collinear magnetic order, of which none was calculated, may be lower.", "r²SCAN can choose the wrong magnetic order, or give one to a crystal that really has none."], "caution": "Some of these results are doubtful; see the notes after them.", "values": {"electron_mass_mₑ": 3.3, "electron_masses_by_direction_mₑ": {"in the ab plane": 4.6, "along c": 2.2}, "electron_density_of_states_mass_mₑ": 6.1, "effective_density_of_conduction_states_at_300_K_per_cm3": 3.8e+20, "distance_to_the_next_conduction_band_of_its_spin_eV": 3.93, "hole_mass_mₑ": 1.9, "hole_masses_by_direction_mₑ": {"in the ab plane": 3.8, "along c": 0.95}, "hole_density_of_states_mass_mₑ": 2.4, "effective_density_of_valence_states_at_300_K_per_cm3": 9.3e+19, "distance_to_the_next_valence_band_of_its_spin_eV": 2.01}, "structure": {"cell": {"a": 9.467, "c": 7.398}, "sites": [["Ga", "9d", 0.552, 0, 0], ["Sn", "3a", 0, 0, 0], ["B", "3b", 0, 0, 0.5], ["B", "9e", 0.4482, 0, 0.5], ["O", "9e", 0.5925, 0, 0.5], ["O", "9e", 0.8545, 0, 0.5], ["O", "18f", 0.0275, 0.2137, 0.1817]], "relaxed_in": "r²SCAN", "starting_structure": "a calculated one from the Alexandria database"}, "ground_state": {"method": "r²SCAN", "program": "dft", "energy_above_hull_meV_per_atom": 75, "magnetic_order": "antiferromagnetic"}, "notes_on_the_results": {"notes": ["The gap of these bands, 0.25 eV, is well under HSE06's, 0.87, so their edges may be other states than the real ones, or have other shapes.", "The magnetic cell is twice as large as the crystal's primitive cell. That folds the bands, so the next band can be the same one, brought from another wavevector.", "The remaining notes are on the crystal's structure and ground state.", "In r²SCAN, a gap as narrow as this crystal's is often half the real one, or less.", "By the formula's charges, its Sn has a partly filled s shell, so in the real crystal those ions may split into two valences, and have no moments. In our tests the lowest forms of BaBiO₃, SrBiO₃ and BiO₂ had two Bi sites and no moments."], "on_the_method": {"known_error": "We have no test on magnets or on bands as narrow as its electrons', whose masses depend strongly on the functional, and whose real carriers often hop as small polarons."}}, "run_times": {"this_property": ["r²SCAN single point with band energies, 5 runs (40 atoms, 320 k-points, spin-polarised): from 43 s (bands at 26 k-points) to 4.0 min (bands at 320 k-points) on 16 vCPUs (AMD EPYC), summing to 13 min.", "BoltzTraP2, band interpolation and Boltzmann transport (40 atoms, 4 bands, 301 irreducible k-points): 3 s on 4 vCPUs (Intel Xeon).", "Together these used 3.4 vCPU-hours."]}}